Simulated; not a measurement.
{"formula": "ScMgHfFe", "space_group": "P4mm", "property": "electric field gradients and quadrupole couplings", "method": {"name": "r²SCAN", "program": "dft", "known_error": "In our tests on 74 crystals, none a known magnet or with a U, 83 quadrupole couplings lay typically 10% from the measured ones, but small ones can be far off, and in four salts with nearly degenerate d orbitals Fe's Mössbauer splittings were mostly 1.6 to 3 times too large."}, "notes": ["The gradients are for atoms at rest. Vzz is the tensor's principal value of largest size. A coupling is the size of eQVzz/h, for the isotope's tabulated quadrupole moment Q (Stone, IAEA, INDC(NDS)-0833, 2021).", "Spin–orbit coupling is left out, which can move the gradients at and beside Hf. In our tests it moved some heavy elements' by next to nothing, and Bi's in Bi₂Se₃ by over half.", "The gradients are those of the magnetic state, whose order, uneven filling of the orbitals or slight distortion can give a site a gradient or an asymmetry that the structure's symmetry forbids. Where it makes a site's atoms differ, the largest is given. An NQR line leaves out the hyperfine field of that order, which would split it.", "The remaining notes are on the crystal's structure and ground state.", "r²SCAN puts the magnetic metals Cr, Fe and Co too low in energy beside many of their compounds, so one that has been made can seem unstable, most of all where that element is among its competing phases.", "r²SCAN can give a metal moments that are too large, or that the real one lacks, and can choose the wrong order."], "caution": "Some of these results are doubtful; see the notes after them.", "values": {"sites": {"Sc": {"Vzz_1e21_V_per_m2": 0.65, "asymmetry": 0.0, "Vzz_axis": "along c (towards a neighbouring Hf)", "isotope": "45Sc", "quadrupole_coupling_size_MHz": 3.46, "highest_NQR_line_MHz": 0.741}, "Mg": {"Vzz_1e21_V_per_m2": -0.32, "asymmetry": 0.0, "isotope": "25Mg", "quadrupole_coupling_size_MHz": 1.55, "highest_NQR_line_MHz": 0.464}, "Hf": {"Vzz_1e21_V_per_m2": 15.5, "asymmetry": 0.0, "isotope": "177Hf", "quadrupole_coupling_size_MHz": 1260, "highest_NQR_line_MHz": 270}, "Fe": {"Vzz_1e21_V_per_m2": 1.67, "asymmetry": 0.0}}}, "structure": {"cell": {"a": 3.229, "c": 7.484}, "sites": [["Sc", "1a", 0, 0, 0], ["Mg", "1b", 0.5, 0.5, 0.3039], ["Hf", "1a", 0, 0, 0.6014], ["Fe", "1b", 0.5, 0.5, 0.7823]], "relaxed_in": "r²SCAN", "starting_structure": "a calculated one from the Alexandria database"}, "ground_state": {"method": "r²SCAN", "program": "dft", "energy_above_hull_meV_per_atom": 87, "magnetic_order": "ferromagnetic", "kind_of_order_is_decided_in_this_method": false}, "notes_on_the_results": {"notes": ["At Mg, Hf and Fe, a coarser mesh of k-points may change the gradient by up to a quarter, or by 0.04 × 10²¹ V/m² where it is small.", "The remaining notes are on the crystal's structure and ground state.", "The magnetic order is undecided, since the lowest states are too close to rank with confidence."]}, "run_times": {"this_property": ["r²SCAN single point with electric field gradients, 2 runs (4 atoms, spin-polarised): 81 s (5,054 k-points) and 2.9 min (12,500 k-points) on 16 vCPUs (Intel Xeon)."]}}